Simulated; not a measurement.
{"formula": "Bi2WO6", "space_group": "Pca2_1", "property": "point defect", "of": {"defect": "interstitial Bi"}, "method": {"name": "DD-RSH-CAM supercell at one k-point, with the atoms held where r²SCAN left them after a search in PBEsol, and corrected for its size", "program": "VASP 6.6.1, with our DFT code for the band gap and the permittivities, and pydefect 0.10.1 for the correction", "known_error": "This sort of defect wasn't checked systematically, but donors' levels deeper than 0.1 eV were 0.4 eV from measured ones on average, and anion vacancies' 0.2 eV."}, "notes": ["Charges from +5 to +1 were calculated, in a supercell of 144 atoms whose images lie 11.0 Å apart. There, at one mean-value k-point, away from Γ, VASP relaxed 19 defect structures with PBEsol, and then, with r²SCAN, the best at each charge that the defect held. A relaxation stops, often at its first step in the second functional, once it is predicted to gain under 4 meV more in the first or 8 meV in the second, and that gain is counted. One that runs out of steps may have up to 50 meV left. The size correction (after Kumagai and Oba) uses a static permittivity of 34 to 49 by axis.", "Only its likeliest places were calculated, so a lower one may have been missed. Only the nearest neighbours are listed, so longer bonds may be left out."], "caution": "Some of these results are doubtful; see the notes after them.", "structure": {"cell": {"a": 5.48, "b": 16.569, "c": 5.5}, "sites": [["Bi", "4a", 0.0228, 0.0768, 0], ["Bi", "4a", 0.0242, 0.5768, 0.4917], ["W", "4a", -0.0042, 0.7503, 0.0297], ["O", "4a", 0.0701, 0.1422, 0.6092], ["O", "4a", 0.0755, 0.643, 0.0977], ["O", "4a", 0.2149, 0.7694, 0.7952], ["O", "4a", 0.2283, 0.2688, 0.8498], ["O", "4a", 0.2356, 1.0003, 0.2863], ["O", "4a", 0.2352, 0.5005, 0.7766]], "relaxed_in": "r²SCAN", "starting_structure": "a measured one from the Crystallography Open Database"}, "values": {"host_band_gap_eV": 3.95, "stable_charges": null, "transition_levels": [{"charges": "+5/+3", "above_valence_band_eV": 1.55, "below_conduction_band_eV": 2.4}, {"charges": "+3/+1", "above_valence_band_eV": 3.1, "below_conduction_band_eV": 0.85}, {"charges": "+1/0", "above_valence_band_eV": null, "below_conduction_band_eV": null}]}, "ground_state": {"method": "r²SCAN", "program": "our DFT code", "energy_above_hull_meV_per_atom": 0, "magnetic_order": "none"}, "notes_on_the_results": {"notes": ["VASP then ran DD-RSH-CAM on five of the defect's structures and on the perfect cell, with the atoms held. Those are the states that were stable in r²SCAN or might become so, and the hybrid hasn't tested any other charge. The valence-band top is the perfect cell's highest level, moved by r²SCAN's step from its k-point to the true top, and the gap of 4.0 eV is DD-RSH-CAM's by our DFT code. These values leave out spin–orbit coupling, which narrows the ground state's gap by 0.03 eV. DD-RSH-CAM's share of exact exchange falls from 100% at short range to 18% at long range, which is the inverse of the crystal's electronic permittivity, and is half way between at 0.4 Å. Where a band edge is made of d levels whose shell isn't full, DD-RSH-CAM's gap can be far too wide: by 1 to 3 eV in the monoxides from MnO to NiO (Liu et al., 2020, J. Phys.: Condens. Matter 32, 015502). In our tests it is 0.7 eV too wide in TiO₂, whose shell is empty, and in LiCoO₂, whose cobalt has no moment, it is 6.5 eV where HSE06 gives 4.2.", "The study in r²SCAN has these doubts. No charge more negative than +1 was calculated. The defect may rearrange again to take more carriers, so which of those are stable isn't known. The hybrid ran only on its structures, so a level beside a charge of 0 isn't settled here either.", "As the Fermi level rises through the gap, the defect's charge seems to go from +5 to +3, then +1, then 0. (+5/+3) lies 1.55 eV above the valence-band top and 2.40 eV below the conduction-band bottom. It takes more than one electron at once (negative U), and there the charge +4 lies 0.32 eV higher. (+3/+1) lies 3.10 eV above the valence-band top and 0.85 eV below the conduction-band bottom. It takes more than one electron at once (negative U), and there the charge +2 lies 0.48 eV higher. (+1/0) isn't settled: at a charge of 0, its electron might trap itself in so polar a crystal, and no distortion that would trap it was calculated. It isn't known whether the defect can turn negative.", "Counting from the valence-band top, the study from r²SCAN's energies, in HSE06's gap of 3.4 eV, has (+5/+3) at 1.22 eV; (+3/+1) at 2.62 eV; (+1/0) not settled. That puts (+5/+3) 2.14 eV and (+3/+1) 0.73 eV below HSE06's conduction-band bottom. Not all of that study's levels are settled.", "At a charge of +3, it has 5 O at 2.18 to 2.60 Å, and one Bi atom has moved 0.7 Å away from it. At a charge of +1, it has 4 O at 2.23 to 2.57 Å, and one Bi atom has moved 1.5 Å away from it. At a charge of +5, it has 5 O at 2.03 to 2.07 Å, and one Bi atom has moved 1.3 Å away from it.", "At a charge of +5, DD-RSH-CAM leaves a force of 1.1 eV/Å, net of any in the perfect cell, on an atom, so that state might gain up to some tenths of an eV by relaxing.", "At a charge of +5 the correction for the cell's size is 1.3 eV. It takes the charge as a point, and hasn't been tested here at so high a charge, so what rests on that state is less sure than usual.", "The remaining notes are on the crystal's structure and ground state.", "Without spin–orbit coupling, a wide gap in r²SCAN of an oxide of Bi is typically within about 10% of the measured edge of absorption."]}, "run_times": {"this_property": ["Our DFT code, r²SCAN DFPT permittivity and Born charges with their ground state (36 atoms, 32 k-points, further k-points of its own for the field's response): 5 s on one H100 GPU.", "Our DFT code, RPA@r²SCAN dielectric matrix at one q-point with its ground state (36 atoms, 2 k-points, 2,083 empty bands, 150 eV screening cutoff): 2.1 min on 16 vCPUs (AMD EPYC).", "Our DFT code, DD-RSH-CAM single point (36 atoms, 18 k-points): 3.0 min on 16 vCPUs (AMD EPYC).", "Our DFT code, DD-RSH-CAM's screened stand-in single point with band energies (36 atoms, 18 k-points, bands at 1 k-point): 4.3 min on 16 vCPUs (AMD EPYC).", "Our DFT code, r²SCAN single point (36 atoms, 18 k-points): 54 s on 4 vCPUs (Intel Xeon Platinum 8488C).", "Our DFT code, HSE06 single point with band energies (36 atoms, 18 k-points, bands at 1 k-point): 3.6 min on 16 vCPUs (AMD EPYC).", "Our DFT code, r²SCAN single point with band energies (36 atoms, 36 k-points, bands at 4 k-points): 41 s on 4 vCPUs (AMD EPYC).", "Our DFT code, r²SCAN DFPT Γ-point phonons, permittivity and Born charges with their ground state (36 atoms, 32 k-points, further k-points of its own for the field's response): 10 s on one H100 GPU.", "pydefect, finite-size charge corrections, 29 runs: 2 to 5 s each on 4 vCPUs, summing to 78 s.", "Its runs, timed or not, include those on the perfect crystal, and the semilocal search for the defect's structures."]}}